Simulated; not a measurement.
{"formula": "Ba3SrMg2Si4O14", "space_group": "Cm", "property": "lattice thermal conductivity", "of": {"temperature_K": 600}, "method": {"name": "the phonons' Boltzmann equation with three-phonon, four-phonon and isotope scattering, and wave-like tunnelling between branches, on forces from r²SCAN", "program": "The DFT code, phono3py 4.13 and FourPhonon 1.3, with our own scripts for the force constants", "known_error": "In our test of r²SCAN near 300 K on 7 crystals with such strongly damped phonons, it was typically a factor of 1.4 from the measured value, and mostly too low."}, "notes": ["Ba and Sr are ordered here on sites with like surroundings, over which a real sample may mix them at random. The conductivity is the ordered model's. Scattering by disorder is left out, so the disordered alloy's may be several times lower, above all where it mixes unlike masses.", "The conductivity is a mean over directions, for the perfect lattice as it is at 0 K, whether or not that survives to this temperature.", "The force constants were fitted to the forces in 142 randomly displaced supercells, with Born charges found by perturbation theory with r²SCAN.", "The strongest bonds set the cubic forces' share, which says little of a loosely held atom.", "The carriers' medians are weighted by the heat that each mode carries, and that of the free path needn't be the product of the other two. These medians follow whichever modes still carry the heat, so more scattering can raise them.", "Branches are counted from the lowest at each wavevector.", "The phonons' mesh has 162 wavevectors, and a listed mode's share of the heat is that of all its equivalent wavevectors together. The modes nearest Γ also stand for the longer waves that the mesh misses, so their shares, and those of the lowest frequencies, depend on the mesh.", "Tunnelling between branches is in the conductivity, and is left out of the shares of the heat and of the medians.", "An element's sites are numbered in the order in which the structure lists them.", "Wavevectors q are in the reciprocal axes of the conventional cell.", "The remaining notes are on the crystal's structure and ground state.", "The gap in r²SCAN is typically 20 to 30% too narrow, by our tests."], "caution": "Some of these results are doubtful; see the notes after them.", "structure": {"cell": {"a": 11.496, "b": 11.617, "c": 5.345, "beta": 90.53}, "sites": [["Ba", "2a", 0, 0, 0], ["Ba", "4b", 0.1613, 0.3345, 0.9776], ["Sr", "2a", 0.3289, 0, 0.9949], ["Mg", "4b", 0.413, 0.2492, 0.4835], ["Si", "2a", 0.5185, 0, 0.4359], ["Si", "2a", 0.7974, 0, 0.4444], ["Si", "4b", 0.1694, 0.1354, 0.5338], ["O", "2a", 0.1695, 0, 0.6394], ["O", "2a", 0.5114, 0, 0.7358], ["O", "2a", 0.6583, 0, 0.3515], ["O", "2a", 0.8015, 0, 0.7447], ["O", "4b", 0.0522, 0.191, 0.6547], ["O", "4b", 0.173, 0.1354, 0.2332], ["O", "4b", 0.2819, 0.191, 0.6767], ["O", "4b", 0.3521, 0.3863, 0.3103], ["O", "4b", 0.4649, 0.1132, 0.2949]], "relaxed_in": "r²SCAN", "starting_structure": "a calculated one from the Materials Project"}, "values": {"conductivity_W_per_m_K": 1.7, "conductivity_by_axis_W_per_m_K": {"a": 2.0, "b": 2.0, "c": 1.2}, "isotopically_pure_conductivity_W_per_m_K": 1.7, "conductivity_in_100_nm_grains_W_per_m_K": 1.5, "conductivity_by_axis_within_one_100_nm_grain_W_per_m_K": {"a": 1.8, "b": 1.8, "c": 1.1}, "frequency_below_which_heat_is_carried_in_100_nm_grains_cm-1": {"50%": 56, "90%": 496}, "percent_of_heat_by_the_lowest_three_branches_in_100_nm_grains": 63, "lattice_thermal_diffusivity_mm2_per_s": 0.7, "isochoric_heat_capacity_MJ_per_m3_K": 2.49, "heat_carriers": {"median_free_path_nm": 15, "median_speed_km_per_s": 2.8, "median_lifetime_ps": 5.8, "percent_of_heat_capacity_that_carries_half_the_heat": 0.44}, "frequency_below_which_heat_is_carried_cm-1": {"50%": 54, "90%": 486}, "percent_of_heat_by_frequency_cm-1": {"0 to 100": 73, "100 to 200": 6, "200 to 300": 5, "300 to 400": 5, "400 to 500": 4, "500 to 600": 5, "over 600": 3}, "percent_of_heat_by_branch": {"1": 26, "2": 24, "3": 20, "4": 2, "5": 1, "6": 0, "7 to 72": 28}, "modes_that_carry_the_most_heat": [{"branch": 3, "at": "q = (0, 0, 1/9)", "equivalent_wavevectors": 2, "frequency_cm-1": 40, "speed_km_per_s": 5.6, "lifetime_ps": 10, "percent_of_heat": 5.5}, {"branch": 1, "at": "q = (1/3, 0, 0)", "equivalent_wavevectors": 2, "frequency_cm-1": 29, "speed_km_per_s": 2.8, "lifetime_ps": 25, "percent_of_heat": 5.5}, {"branch": 3, "at": "q = (0, 1/3, 0)", "equivalent_wavevectors": 2, "frequency_cm-1": 55, "speed_km_per_s": 4.8, "lifetime_ps": 8.2, "percent_of_heat": 5.1}, {"branch": 3, "at": "q = (1/3, 0, 0)", "equivalent_wavevectors": 2, "frequency_cm-1": 57, "speed_km_per_s": 4.9, "lifetime_ps": 7.5, "percent_of_heat": 5.0}, {"branch": 1, "at": "q = (0, 1/3, 0)", "equivalent_wavevectors": 2, "frequency_cm-1": 29, "speed_km_per_s": 2.8, "lifetime_ps": 20, "percent_of_heat": 4.4}, {"branch": 1, "at": "q = (0, 1/3, 1/9)", "equivalent_wavevectors": 4, "frequency_cm-1": 36, "speed_km_per_s": 2.8, "lifetime_ps": 9.1, "percent_of_heat": 3.0}, {"branch": 2, "at": "q = (1/3, 1/3, 0)", "equivalent_wavevectors": 4, "frequency_cm-1": 45, "speed_km_per_s": 2.9, "lifetime_ps": 7.6, "percent_of_heat": 2.7}, {"branch": 2, "at": "q = (0, 1/3, 1/9)", "equivalent_wavevectors": 4, "frequency_cm-1": 37, "speed_km_per_s": 2.8, "lifetime_ps": 8.0, "percent_of_heat": 2.6}], "heat_capacity_weighted_anharmonic_linewidth_percent_of_frequency": 4.7, "cubic_forces_at_classical_thermal_displacements_percent_of_harmonic": 20, "four_phonon_percent_of_heat_carrying_phonons_scattering": 13, "tunnelling_percent_of_conductivity": 37}, "ground_state": {"method": "r²SCAN", "program": "dft", "energy_above_hull_meV_per_atom": 1, "magnetic_order": "none"}, "notes_on_the_results": {"notes": ["The conductivity would be 10% higher without four-phonon scattering, and unchanged in the relaxation-time approximation.", "Our own correction for the longest sound waves, which phono3py's mesh samples poorly, gives 13% of the conductivity.", "The grains' walls are taken to scatter every phonon. The conductivity in grains includes 0.65 W/(m K) of tunnelling, which was calculated again with the walls' scattering added to the modes' widths. The values by axis within one grain include tunnelling.", "Tunnelling isn't calculated again for the mean values without four-phonon scattering and with one isotope of each element, but is held at 0.65 W/(m K).", "By the fitted force constants, the lowest optical mode at Γ is 67 cm⁻¹, with 77% of its kinetic energy on Ba (48% on Ba2 and 28% on Ba1) and 18% on Sr; and the lowest mode of the waves that double the cell, at q = (1/2, 1/2, 0), is 57 cm⁻¹, with 64% of its kinetic energy on Ba (34% on Ba2 and 30% on Ba1) and 20% on O. A mode can be low because its atoms are heavy, so these shares needn't show which atom is held most loosely.", "At 600 K its phonons are strongly damped. Heat then also shifts their frequencies, which is left out, and can change the value by a third or more.", "A separate calculation of its harmonic spectrum, by frozen waves, found no imaginary mode at its own wavevectors."]}, "run_times": {"this_property": ["Drawing of randomly displaced supercells: 6 s on 4 vCPUs (AMD EPYC).", "r²SCAN single point, 146 runs: from 7 s (96 atoms, 2 k-points) to 38 s (120 atoms, 6 k-points) on 16 vCPUs, summing to 36 min.", "r²SCAN DFPT permittivity and Born charges with their ground state (24 atoms, 24 k-points, further k-points of its own for the field's response): 14 s on 16 vCPUs (AMD EPYC).", "phono3py and FourPhonon, phonon Boltzmann transport with three-phonon scattering and randomly sampled four-phonon processes, after a fit of force constants to given forces (24 atoms, 162 three-phonon q-points): 16 min on 16 vCPUs (AMD EPYC).", "Together these used 14 vCPU-hours."]}}